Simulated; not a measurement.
{"formula": "Cs2HfI6", "space_group": "Fm-3m", "property": "orbital make-up of the electronic states", "method": {"name": "r²SCAN+rVV10, with Löwdin's projections of the states", "program": "our DFT code", "known_error": "In our tests on 61 crystals, our DFT code and VASP agreed within 0.05 eV on a centre and 1 point on a share nine times in ten, but another choice of orbitals often changes a share by 10 to 60% of itself, and typically moves a centre by 0.1 eV, or by 0.3 for an early metal's d and 0.7 for a metal's p."}, "notes": ["Our DFT code projects the states on free atoms' orbitals, made orthogonal by Löwdin's method, and our own script averages over energy, so counts and shares are approximate.", "A shell's centre is the mean energy of the middle 80% of its filled states, over all its element's atoms, and its marks are the means around their 10% and 90% points. Its count includes its share of the bonds, so a formally empty shell has one too.", "Energies are from the valence-band top, and states are counted down to −17 eV. A shell may have gaps between its marks, so its centre is a mean and needn't be a level. Weight in a distant band can pull a mark far out, and the centre too.", "The shares of the highest filled and the lowest empty state are means over any states that are degenerate with them. Those within 0.3 eV can differ, since a flatter band nearby can outweigh that state.", "The rest of the states lies in shells that aren't named, such as most elements' outer s, or in no orbital, as between the atoms. Most metals' empty p shells aren't projected on, so their neighbours' counts and shares take in part of that weight.", "The empty d shell of Cs isn't projected on, so the other atoms' shares take in part of that weight.", "These states are calculated without spin–orbit coupling, which would split Cs 5p, Hf 5d and I 5p.", "The remaining notes are on the crystal's structure and ground state.", "The gap of a halide in r²SCAN+rVV10 is typically 25 to 35% too narrow, by our tests.", "With spin–orbit coupling a gap in r²SCAN+rVV10 is usually too narrow, so it needn't be nearer the real one than the gap without."], "values": {"filled_shells": {"Cs 5p": {"electrons_per_atom": 6.0, "centre_eV": -7.5, "lower_mark_eV": -7.5, "upper_mark_eV": -7.5}, "Hf 5d": {"electrons_per_atom": 2.6, "centre_eV": null, "lower_mark_eV": null, "upper_mark_eV": -1.7}, "I 5p": {"electrons_per_atom": 5.4, "centre_eV": -1.5, "lower_mark_eV": -2.8, "upper_mark_eV": -0.4}}, "shares_within_0.3_eV_of_the_valence_band_top_percent": {"I 5p": 99, "the rest": 1}, "shares_within_0.3_eV_of_the_conduction_band_bottom_percent": {"Hf 5d": 77, "I 5p": 15, "the rest": 8}, "shares_of_the_highest_filled_state_percent": {"I 5p": 100}, "shares_of_the_lowest_empty_state_percent": {"Hf 5d": 81, "I 5p": 9, "the rest": 10}}, "structure": {"cell": {"a": 11.579}, "sites": [["Cs", "8c", 0.25, 0.25, 0.25], ["Hf", "4a", 0, 0, 0], ["I", "24e", 0.2456, 0, 0]], "relaxed_in": "r²SCAN+rVV10", "starting_structure": "a measured one from the Crystallography Open Database"}, "ground_state": {"method": "r²SCAN+rVV10", "program": "our DFT code", "energy_above_hull_meV_per_atom": 0, "magnetic_order": "none"}, "notes_on_the_results": {"notes": ["Part of Hf 5d lies far down, among the s bands, which pull its lower mark down to −9.1 eV, and can pull its centre too, which comes out at −2.71 eV, so neither is given as a value.", "The highest energy at which Cs 5p holds most of the states is −7.42 eV, and the next band begins 3.20 eV above that."]}, "run_times": {"this_property": ["Our DFT code, r²SCAN+rVV10 single point with density of states (9 atoms, 4×4×4 k-mesh, 9×9×9 k-mesh for the density of states): 15 s on 16 vCPUs (AMD EPYC)."]}}